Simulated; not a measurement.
{"material": "amorphous As₁₆P₅Se₇₉", "family": "infrared chalcogenide glasses", "design": {"base": "Se", "second": "As", "second_percent": 16, "third": "P", "third_percent": 5, "fourth": null, "fourth_percent": 0}, "nominal_atomic_percent": {"As": 16.0, "P": 5.0, "Se": 79.0}, "method": "One cell of this glass, which learned potentials quenched from the melt and DFT then relaxed. One cell's values scatter about the glass's. The melts were cooled under a load, which was chosen to bring six trial glasses near their measured densities. So fast a quench leaves more disorder than a real glass has, and the composition may really crystallise or unmix. VASP then calculated the cells in r²SCAN+rVV10 at one k-point, without spin. A learned potential proposes how the ions follow a strain or a field, and directions in which it slides are pinned. That can leave one cell's modulus a fifth too high. The moduli are Voigt's averages, an upper bound. Neighbours are counted within 0.4 Å of the sum of their covalent radii but not across four-membered rings, and their means are over the atoms. The mean bond length averages each kind of bond's median. The formation energy is from the elements' crystals and molecules, with no correction. The electrons' responses are plain r²SCAN's. The spectrum is of independent electrons on a finer mesh, with the empty bands raised by HSE06's shift. Tauc's line is fitted where α is 100,000 to 400,000 per cm. The index is at 1550 nm, from that spectrum alone. The index leaves out the defects' absorption, below the Tauc gap or under 0.25 eV in r²SCAN. A nearly gapless cell's index can be a fifth from the others'.", "check_against_measurements": {"summary": "Against measurements on chalcogenide films and glasses, this method's mean error, and its root-mean-square error in a change, were: density 3% low and 4% (32 cases, and 1 with no value); Young's modulus 14% low and 20% (32 cases); index 7% high and 11% (18 cases); dielectric constant κ 4% high and 24% (8 cases, and 2 with no value); Tauc gap 22% low and 29% (27 cases). Over amorphous materials of all sorts, they were 1% high and 2% for 50 bond lengths, and 1% high and 13% for 53 coordination numbers. Between like materials the Tauc gap did no better than predicting no change. There were too few cases to judge dielectric constant κ. No formation energy or thermal conductivity was compared.", "properties": {"density": {"bar": "met", "least_change_taken_as_resolved": "10%"}, "Young's modulus": {"bar": "missed, with an error in a change of 20%, against a bar of 13% and 44% for predicting no change", "least_change_taken_as_resolved": "22%"}, "refractive index": {"bar": "missed, with an error in a change of 11%, against a bar of 3.5% and 22% for predicting no change", "least_change_taken_as_resolved": "13%"}, "mean bond length": {"bar": "missed, with an error in a change of 2.7% among films, against a bar of 2% and 22% for predicting no change", "least_change_taken_as_resolved": "4%"}, "mean coordination number": {"bar": "missed, with an error in a change of 13% (15% among films), against a bar of 10% and 69% for predicting no change", "least_change_taken_as_resolved": "17%"}}, "failed": {"Tauc gap, between like materials": "an error in a change of 29%, against a bar of 9% and 24% for predicting no change"}}, "atoms_in_the_cell": {"As": 15, "P": 5, "Se": 77}, "density_g_per_cm3": 4.314, "youngs_modulus_gpa": 15.518, "mean_coordination": 2.206, "mean_bond_length_angstrom": 2.368, "formation_energy_ev_per_atom": 0.035, "refractive_index": 2.814, "tauc_gap_ev": 1.536, "bulk_modulus_gpa": 14.22, "shear_modulus_gpa": 5.886, "hse06_gap_between_levels_at_gamma_ev": 0.338, "failures": ["It gave no response to a field. Its gap in r²SCAN is under 0.25 eV, which is too narrow for a finite field."], "structure_from_the_learned_potential": {"cubic_cell_side_angstrom": 14.226, "positions_angstrom": {"As": [[7.285, 11.136, 10.16], [9.778, 8.727, 3.858], [9.276, 4.426, 7.314], [4.662, 3.098, 5.392], [8.645, 9.785, 12.816], [6.439, 2.945, 1.454], [8.626, 6.209, 12.514], [13.886, 1.583, 13.927], [2.647, 0.233, 4.726], [12.076, 5.993, 3.194], [0.665, 6.01, 5.195], [12.81, 12.335, 7.318], [10.504, 1.928, 13.832], [0.853, 8.059, 8.14], [5.234, 5.827, 3.656]], "P": [[10.86, 1.036, 6.37], [4.996, 6.352, 12.18], [5.418, 14.066, 5.844], [6.491, 8.773, 4.682], [8.223, 13.015, 14.101]], "Se": [[4.926, 8.12, 5.938], [8.792, 0.295, 1.309], [5.542, 1.72, 7.156], [7.092, 13.258, 8.923], [1.746, 4.829, 10.998], [13.463, 8.985, 6.604], [14.226, 9.917, 3.073], [0.266, 3.502, 1.027], [6.689, 4.226, 4.782], [4.942, 8.67, 12.308], [12.029, 10.192, 8.063], [2.09, 2.535, 11.424], [2.782, 12.251, 3.775], [9.75, 11.318, 10.034], [4.936, 8.812, 0.386], [6.577, 9.51, 8.656], [2.801, 5.862, 12.801], [13.062, 4.99, 8.505], [5.12, 1.111, 2.566], [4.772, 6.212, 9.901], [1.079, 10.986, 4.849], [6.763, 0.21, 4.004], [8.746, 7.909, 0.071], [8.333, 4.208, 13.627], [1.934, 5.896, 3.128], [8.96, 1.958, 7.09], [5.771, 3.079, 11.934], [2.913, 8.089, 3.137], [10.814, 6.834, 5.014], [13.536, 13.243, 9.449], [3.857, 4.854, 6.852], [12.304, 11.189, 2.612], [0.571, 1.107, 3.818], [10.519, 13.21, 7.185], [11.052, 6.249, 11.962], [3.647, 11.005, 7.19], [12.891, 8.093, 0.407], [7.676, 4.248, 9.077], [11.082, 1.064, 4.136], [9.648, 2.976, 3.702], [0.243, 12.216, 0.055], [12.857, 1.831, 7.124], [1.278, 9.842, 9.656], [5.406, 1.737, 13.878], [5.953, 10.731, 3.721], [10.808, 4.583, 9.168], [7.799, 10.936, 2.305], [3.701, 9.817, 9.18], [10.205, 0.536, 11.861], [14.135, 8.948, 12.78], [10.319, 9.289, 11.119], [13.284, 4.389, 4.508], [8.428, 9.065, 5.838], [1.635, 14.13, 6.886], [1.602, 4.281, 6.655], [1.873, 2.498, 2.351], [4.193, 2.033, 10.53], [7.043, 12.656, 6.642], [2.625, 9.079, 1.052], [3.092, 11.689, 12.469], [1.705, 13.564, 13.114], [12.466, 2.821, 12.472], [7.014, 7.334, 3.001], [9.889, 11.492, 14.087], [10.607, 4.357, 2.111], [13.178, 11.044, 12.656], [12.582, 1.182, 9.344], [6.33, 11.804, 0.141], [7.977, 14.1, 12.113], [10.963, 10.768, 4.463], [13.604, 6.983, 9.694], [6.943, 6.668, 9.211], [12.07, 0.564, 0.886], [12.43, 5.948, 13.814], [3.409, 13.189, 8.083], [4.863, 4.754, 1.489], [5.158, 12.551, 12.123]]}}, "structure_relaxed_by_dft": {"cubic_cell_side_angstrom": 14.149, "positions_angstrom": {"As": [[7.38, 11.163, 10.07], [9.776, 8.705, 3.86], [9.139, 4.404, 7.263], [4.581, 3.071, 5.316], [8.597, 9.672, 12.674], [6.438, 2.86, 1.405], [8.583, 6.164, 12.368], [13.777, 1.618, 13.562], [2.592, 0.29, 4.691], [12.011, 5.926, 3.144], [0.633, 5.816, 5.101], [12.736, 12.191, 7.378], [10.384, 1.946, 13.753], [0.783, 7.977, 8.105], [5.245, 5.77, 3.555]], "P": [[10.871, 1.048, 6.361], [4.779, 6.211, 12.089], [5.449, 13.949, 5.726], [6.47, 8.646, 4.682], [8.195, 12.87, 13.951]], "Se": [[4.929, 7.971, 5.955], [8.731, 0.228, 1.242], [5.545, 1.683, 7.034], [7.094, 13.319, 8.874], [1.6, 4.596, 10.813], [13.345, 8.915, 6.548], [14.119, 9.886, 3.081], [0.271, 3.429, 0.884], [6.651, 4.154, 4.704], [4.815, 8.524, 12.196], [11.874, 10.042, 8.031], [2.082, 2.379, 11.407], [2.822, 12.226, 3.724], [9.852, 11.346, 10.085], [4.878, 8.729, 0.371], [6.674, 9.472, 8.723], [2.506, 5.937, 12.513], [12.914, 4.972, 8.522], [5.142, 0.982, 2.484], [4.617, 6.133, 9.798], [1.204, 10.886, 4.819], [6.834, 0.108, 3.902], [8.646, 7.803, 0.026], [8.334, 4.114, 13.417], [1.928, 5.687, 3.071], [8.906, 1.926, 6.998], [5.768, 2.986, 11.777], [2.886, 7.909, 3.138], [10.772, 6.795, 4.974], [13.556, 13.175, 9.491], [3.733, 4.756, 6.834], [12.219, 11.245, 2.706], [0.545, 1.081, 3.7], [10.509, 13.184, 7.298], [11.009, 6.329, 11.828], [3.694, 10.996, 7.169], [12.432, 8.618, 0.276], [7.534, 4.112, 9.034], [11.06, 0.983, 4.122], [9.585, 2.896, 3.667], [0.796, 12.531, 0.81], [12.823, 1.882, 7.168], [1.217, 9.808, 9.581], [5.384, 1.679, 13.757], [5.861, 10.616, 3.751], [10.643, 4.558, 9.144], [7.663, 10.86, 2.276], [3.574, 9.754, 9.149], [10.009, 0.666, 11.715], [13.989, 9.588, 12.838], [10.282, 9.169, 10.978], [13.107, 4.236, 4.429], [8.382, 9.009, 5.831], [1.538, 14.026, 6.829], [1.538, 4.052, 6.544], [1.881, 2.315, 2.099], [4.172, 1.834, 10.483], [7.092, 12.633, 6.627], [2.593, 8.992, 1.095], [3.051, 11.688, 12.434], [2.432, 13.607, 13.709], [12.219, 3.041, 12.427], [7.051, 7.28, 2.966], [9.868, 11.364, 13.92], [10.5, 4.29, 2.072], [13.416, 11.793, 13.26], [12.54, 1.148, 9.391], [6.333, 11.56, 0.112], [7.832, 14.016, 12.009], [10.869, 10.778, 4.542], [13.428, 6.98, 9.702], [6.85, 6.472, 9.232], [12.073, 0.506, 0.691], [12.361, 6.397, 13.752], [3.341, 13.157, 8.051], [4.89, 4.705, 1.395], [5.241, 12.133, 11.824]]}}, "run_times": ["melt and quench on a learned NEP in LAMMPS, and an anneal on PET-MAD-S 1.6, 6 runs (97 to 104 atoms): 750 to 1,241 s each on 4 vCPUs (AMD EPYC, Intel Xeon).", "r²SCAN+rVV10 relaxation in VASP, 6 runs (97 to 104 atoms): 566 to 1,153 s each on 16 vCPUs (AMD EPYC, Intel Xeon).", "r²SCAN response to a field in VASP, 3 runs (97 to 104 atoms): 1,064 to 1,525 s each on 16 vCPUs (Intel Xeon).", "r²SCAN+rVV10 force constants in VASP, 3 runs (97 to 104 atoms): 357 to 991 s each on 16 vCPUs (AMD EPYC, Intel Xeon).", "r²SCAN+rVV10 elastic constants in VASP, 6 runs (97 to 104 atoms): 695 to 2,288 s each on 16 vCPUs (AMD EPYC, Intel Xeon).", "HSE06 levels in VASP, 4 runs (97 to 104 atoms): 160 to 253 s each on 16 vCPUs (AMD EPYC, Intel Xeon).", "r²SCAN optical spectrum in VASP, 4 runs (97 to 104 atoms): 452 to 949 s each on 16 vCPUs (AMD EPYC, Intel Xeon).", "r²SCAN response to a field in VASP, with no result: 137 s on 16 vCPUs (AMD EPYC)."]}